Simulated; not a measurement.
{"formula": "PrPd2Si2", "space_group": "I4/mmm", "property": "surface energy and work function", "of": {"face": "(1 0 1)", "termination": "half a plane of Pr, with Pd at 0.98 Å beneath it as cut"}, "method": {"name": "r²SCAN on a slab", "program": "our DFT code", "known_error": "In our r²SCAN tests, work functions were 0.2 eV too low on average and up to 0.7 (37 faces of 16 crystals), and five elements' mean surface energies within 21% of measurement; compounds' are untested."}, "notes": ["The surface stress is rough: in our test on one face of a metal, it went from 0.8 to 1.9 N/m with the mesh and the thickness.", "The cut leaves half of one plane on each side, and a face that ends in a whole plane can have very different values.", "The cut breaks 17.5 Pr–Pd (3.27 Å), 17.5 Pr–Si (3.23 Å), 8.7 Pd–Pd (3.00 Å) and 8.7 Pd–Si (2.48 Å) bonds per nm², for the two new faces together.", "The slab is bare and stoichiometric. A learned potential (PET-OMat) chose its cut and starting positions, from which r²SCAN relaxed it. A reconstruction may have been missed, and no other thickness was tried.", "The remaining notes are on the crystal's structure and ground state.", "Pr is calculated as trivalent, with its 4f electrons held in the core, so their moment and levels are left out. Its PAW file is pslibrary's, regenerated with an added f projector that was set by agreement with VASP."], "values": {"surface_energy_J_per_m2": 1.55, "work_function_eV": 2.79, "tensile_surface_stress_averaged_over_directions_N_per_m": 1.2, "outer_atoms_move_out_from_slab_middle_A": {"Pr": -0.25}}, "structure": {"cell": {"a": 4.245, "c": 9.927}, "sites": [["Pr", "2a", 0, 0, 0], ["Pd", "4d", 0, 0.5, 0.25], ["Si", "4e", 0, 0, 0.3793]], "relaxed_in": "r²SCAN", "starting_structure": "a calculated one from the Materials Project", "slab": {"atoms": 40, "thickness_A": 15.6, "surface_cell": {"a": 5.8, "b": 8.35, "gamma": 108.8}}}, "ground_state": {"method": "r²SCAN", "program": "our DFT code", "energy_above_hull_meV_per_atom": 0, "magnetic_order_without_4f_moments": "none"}, "notes_on_the_results": {"notes": ["Another cut of this face gives 1.58 J/m², as the mean of its two sides."]}, "run_times": {"this_property": ["The learned potential PET-OMat, first guess at the structure, which DFT may not use (5 atoms): 8 s on 4 vCPUs (Intel Xeon).", "The learned potential PET-OMat, screening and relaxations of candidate slabs, 3 runs (at most 112 atoms): from 35 s (1 face) to 3.4 min (13 faces) on 16 vCPUs (AMD EPYC), summing to 4.6 min.", "Our DFT code, r²SCAN relaxation in a fixed cell (30 atoms, 45 k-points, cell with vacuum, 5 steps): 5 s on one H100 GPU.", "Our DFT code, r²SCAN relaxation in a fixed cell, 4 runs (cell with vacuum): from 13 s (15 atoms, 81 k-points, 4 steps) to 57 s (30 atoms, 45 k-points, 4 steps) on 16 vCPUs (AMD EPYC), summing to 2.7 min.", "Our DFT code, r²SCAN single point, 6 runs: from 34 s (10 atoms, 1,190 k-points) to 74 s (40 atoms, 70 k-points, cell with vacuum) on 16 vCPUs (AMD EPYC), summing to 4.8 min.", "Our DFT code, r²SCAN single point, 4 runs: from 36 s (5 atoms, 2,873 k-points) to 54 s (5 atoms, 2,275 k-points) on 4 vCPUs, summing to 2.9 min.", "Together these used 3.4 vCPU-hours and 5 s of an H100.", "These runs were for 5 cuts of its faces together."]}}